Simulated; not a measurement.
{"film": "amorphous In–Ga–Zn oxide (In:Ga:Zn = 1:3:6)", "defect": "one added H", "series": "Added H atoms in amorphous In–Ga–Zn oxide (In:Ga:Zn = 1:3:6), from site to site", "method": "Plane-wave PAW DFT in our DFT code, at the one k-point (¼, ¼, ¼) and at the film's own fixed lattice. r²SCAN found the structures, with the middle of a smooth cutoff at 330 eV in the searches and then at 540 eV. HSE06, DD-PBE0 and HISS are single points at those structures, at 510 eV. DD-PBE0 has 1/ε∞ = 0.288 of exact exchange, by the film's calculated ε∞, and HISS is a double range-separated hybrid. An even number of electrons was relaxed without spin, and then tested for a lower magnetic state in r²SCAN, but in the hybrids only at saddles with a narrow gap. \"HSE06, relaxed\" is no single point, but has each structure converged again in HSE06. At each charge DFT relaxed starting structures about the site, and for a full shell that stayed there a learned potential proposed more. The lowest form at the site was taken, which needn't be the lowest in the cell. Where hops were searched, it then settled, step by step, into any lower minimum that it reaches with its electrons kept, either over less than 0.2 eV or, if that minimum is no hop away, by a way no higher than its lowest hop. Values are for the settled form unless they say otherwise. H was searched throughout one sphere, of radius 3.5 Å about an O, so its forms lie at different places. At +1 it's a hydroxyl. At −1 it was searched as H⁻ on metal, and separately as a hydroxyl beside two electrons that metals trap within 4.2 Å of the H, and a level takes the lower of those in each method unless it says otherwise. That second search mostly began by drawing two metals together as the O between them made way. It had no learned potential, hops or settling, so how fast its form arises is unknown, and charge 0 wasn't started from it. A hop moves an O or H by over 1.5 Å to another site, or changes what an H is bonded to. It keeps any trapped electrons at every minimum and saddle on its way, and in r²SCAN has a barrier back of at least 0.15 eV. Its barrier is r²SCAN's highest saddle over the start, with no zero-point energy or correction for images. Where it has several, those within 0.1 eV of that one were tested too, and some lower ones, as where its prefactor is large. Its rate adds the waiting time over any of them that lengthens the wait by a quarter or more in some method. An untested one may still be the slowest. A rate is along that one way, and counts no time in any minimum but the start. A hop's end may fall further. A single hop may be undone, so these aren't the activation energies of diffusion. Climbing-image nudged elastic bands (NEBs) ran towards the likeliest neighbouring minima. A saddle was sought at each hump, and any that converged was relaxed down both sides, until saddles, or NEBs with no hump, joined the two ends, or a few rounds had run. The lowest hops found are given, with each sort of end in turn. Rates are from harmonic transition-state theory with quantum modes and no thermal expansion, times Skodje and Truhlar's tunnelling factor for a parabolic barrier. A prefactor is one saddle's rate divided by exp(−barrier/kT), so it includes the zero-point energy, which the barrier leaves out. Every method's rate has r²SCAN's prefactor, in which any other mode within 15 cm⁻¹ of zero counts as 15. The modes are the whole cell's, at the lower cutoff. Structures and charges are r²SCAN's. In, Ga and Zn count as bonded to O within 2.65, 2.35 and 2.5 Å, and to H within 2.45, 2.2 and 2.25. A bond to O is broken or made if it passes that by 0.15 Å on both sides. Coordinates are in Å from the O, the vacant site, the H or the middle of two H.", "film's_making": "The film is modelled by 8 cubic, periodic and stoichiometric cells of 154 atoms, with no surface and no hydrogen of their own. A learned potential cooled each from a melt, at 10 K/ps from 1,900 to 700 K, at no pressure. r²SCAN relaxed the cells to zero pressure, though a cube keeps a shear stress of about 1 GPa, and aged them: it put a vacancy (neutral, and +2) or a proton at each O, or a hydride beside each metal atom, relaxed, undid that and relaxed again, and kept any form that was over 0.04 eV lower with no O–O or metal–metal bond. A wider search can still find lower ones. A sputtered or ALD film isn't made so, and its structure may differ.", "known_errors": "At 34 sites r²SCAN's search was repeated with twice the effort and another seed. Of their 50 lowest barriers, 37 stayed within 0.05 eV. The rest moved by a median of 24%, and three several-fold, mostly as the defect began in another form. At the full cutoff and with opposite finite differences, 12 hops' r²SCAN prefactors moved by 0.08 of a decade (root mean square; 20%), but the harmonic approximation itself wasn't tested. Converged again in cells eight times as large, in r²SCAN at the lower cutoff, 61 barriers moved by 0.10 eV (root mean square; 12% of their mean), and most where the defect rearranges the film widely. Nine more had saddles whose filled level lay over r²SCAN's conduction edge or within 0.3 eV of it, and at least four of those ionised. Even with their electrons kept at the defect, the nine fell by 25% on average (17% in HSE06 at those structures), and two by over 75%. At the same structures, 31 r²SCAN barriers differed in VASP by 0.05 eV (root mean square; 6%). Against the RPA at the same structures, 36 barriers of defects with H were on average 12% lower in r²SCAN, and 7 to 8% in HSE06 and DD-PBE0, while HISS's scattered by 12%. For 24 of bare vacancies, the root mean square difference was 5% in HSE06 and DD-PBE0, 10% in r²SCAN and 14% in HISS. ", "lab_check": "We found no measurement of single hops in a film, or of H⁻'s, so only H⁺'s long-range diffusion was tested. For H⁺ in crystalline In₂O₃, HSE06's diffusivity at 450 °C was 6 times the measured one, within our bar of 30 times, but its activation energy was 44% (0.21 eV) too high, which misses our bar of 25%. In amorphous InGaZnO₄, HSE06's diffusivity (a geometric mean of eight cells) was off from four measured ones by a factor of 12 (from the logarithms' root mean square), within the bar of 30, being about 12 times too low at 100 °C and 19 times too high at 400. Its activation energy was 54% (0.44 eV) over the slope through those four, which misses the bar of 25%, and the other methods' were 46 to 68% over. The search was widened after the first comparison, in which HSE06 had a factor of 14 and 61%. The four are from one study, by way of a later paper's figure, of films rich in H whose ratio we took to be 1:1:1, and don't lie on one line: deuterium's slope up to 200 °C is 0.89 eV, and H's from 300 °C is 1.29. In crystalline ZnO, where we set no bar as measured slopes disagree, HSE06's diffusivity at 300 °C was about 85 times two measured ones, which traps may lower. Models of films' anneals and transistors' drift that were built on like calculations have missed their tests against measurements.", "cell": {"atoms": "In7 Ga21 Zn42 O84", "side_Å": 12.36, "film's_density_g/cm³": 5.44}, "site": "cell 5, site 106, an O that was chosen at random, apart from its cell's others", "charges": [{"charge": "+1", "start": {"hydrogen_is": "a hydroxyl", "hydrogen": [{"nearest_O_Å": 0.983, "next_O_Å": 1.85, "between_those_O_Å": 2.8, "nearest_O's_metals": "Zn at 1.98 Å (4 O), Zn at 2.15 Å (5 O), In at 2.33 Å (6 O)", "Bader_charge_e": 0.6}]}, "search": "20 relaxations at neighbouring places, 39 NEBs and 45 saddles", "hops": [{"hop": "the proton moves to another O", "saddles_on_the_way": 1, "H_moves_Å": [1.66], "film's_change": {"furthest_move": "Zn by 1.03 Å", "move_over_0.5_Å": "1 Zn", "bonds_broken": "1 Zn–O", "bonds_made": "2 Zn–O"}, "saddle": {"its_unstable_mode_moves_most": "H", "hydrogen": [{"nearest_O_Å": 1.194, "next_O_Å": 1.27, "between_those_O_Å": 2.45, "nearest_O's_metals": "Zn at 1.98 Å (4 O), Zn at 2.03 Å (4 O), Zn at 2.08 Å (4 O)", "Bader_charge_e": 0.6}], "atoms_within_3.5_Å_of_the_moving_H_xyz": "H 0.00 0.00 0.00; O -0.98 0.53 0.44; O 1.15 -0.38 -0.36; Zn 0.16 1.96 1.19; Zn -1.34 -1.29 1.38; Zn 1.24 1.04 -1.70; Zn -1.86 1.32 -1.21; O -1.49 -2.23 -0.31; In 2.09 -0.73 1.64; O 0.90 2.63 -0.54; O 0.30 -1.72 2.23; O -0.49 1.32 -2.65; Zn 1.87 -2.06 -1.25; O 1.62 1.24 2.33; Zn -0.71 -0.67 -3.15", "imaginary_wavenumber_cm⁻¹": 807}, "end": {"hydrogen_is": "a hydroxyl", "hydrogen": [{"nearest_O_Å": 0.974, "next_O_Å": 2.12, "between_those_O_Å": 2.98, "nearest_O's_metals": "Zn at 2.00 Å (4 O), Zn at 2.10 Å (4 O), In at 2.36 Å (6 O)", "Bader_charge_e": 0.59}]}, "end_over_the_start_eV": {"r²SCAN": 0.37, "HSE06": 0.4, "DD-PBE0": 0.4, "HISS": 0.42, "HSE06, relaxed": 0.39}, "barrier_eV": {"r²SCAN": 0.6, "HSE06": 0.61, "DD-PBE0": 0.63, "HISS": 0.67, "HSE06, relaxed": 0.61}, "barrier's_range_across_methods": {"eV": 0.07, "percent_of_their_mean": 11}, "zero-point_change_eV": -0.11, "rates": {"100 °C": {"prefactor_THz": 110.0, "log10_of_the_rate_per_second": {"r²SCAN": 6.0, "HSE06": 5.8, "DD-PBE0": 5.5, "HISS": 5.1, "HSE06, relaxed": 5.8}, "range_in_decades": 0.9, "H's_rate_over_D's": 3.6}, "250 °C": {"prefactor_THz": 44.0, "log10_of_the_rate_per_second": {"r²SCAN": 7.9, "HSE06": 7.8, "DD-PBE0": 7.6, "HISS": 7.2, "HSE06, relaxed": 7.8}, "range_in_decades": 0.7, "H's_rate_over_D's": 2.6}, "400 °C": {"prefactor_THz": 26.0, "log10_of_the_rate_per_second": {"r²SCAN": 8.9, "HSE06": 8.9, "DD-PBE0": 8.7, "HISS": 8.4, "HSE06, relaxed": 8.9}, "range_in_decades": 0.5, "H's_rate_over_D's": 2.2}}}, {"hop": "the proton moves to another O", "saddles_on_the_way": 2, "H_moves_Å": [2.69], "film's_change": {"furthest_move": "Zn by 1.79 Å", "move_over_0.5_Å": "3 Zn and 2 O", "bonds_broken": "7 Zn–O", "bonds_made": "1 Ga–O and 6 Zn–O"}, "saddle": {"its_unstable_mode_moves_most": "H", "hydrogen": [{"nearest_O_Å": 1.191, "next_O_Å": 1.3, "between_those_O_Å": 2.48, "nearest_O's_metals": "Zn at 2.01 Å (4 O), Ga at 2.08 Å (5 O), Zn at 2.10 Å (5 O)", "Bader_charge_e": 0.6}], "atoms_within_3.5_Å_of_the_moving_H_xyz": "H 0.00 0.00 0.00; O 0.94 -0.34 -0.65; O -0.87 0.55 0.79; Zn 1.75 1.35 0.08; Zn -0.20 -2.09 -0.86; Zn -1.00 2.08 -0.39; O -1.94 -1.24 -1.58; O 0.67 -1.63 2.19; In 0.06 0.32 2.82; Ga 1.25 -0.36 -2.71; O 0.87 2.87 -0.73; O 0.20 1.23 -2.86; O 1.76 1.51 2.08; O -1.52 -2.86 0.62; Zn -2.73 0.23 1.87", "imaginary_wavenumber_cm⁻¹": 942}, "end": {"hydrogen_is": "a hydroxyl", "hydrogen": [{"nearest_O_Å": 0.979, "next_O_Å": 2.13, "between_those_O_Å": 2.98, "nearest_O's_metals": "Ga at 2.04 Å (5 O), Zn at 2.04 Å (4 O), Zn at 2.19 Å (4 O)", "Bader_charge_e": 0.6}]}, "end_over_the_start_eV": {"r²SCAN": 0.62, "HSE06": 0.68, "DD-PBE0": 0.69, "HISS": 0.69, "HSE06, relaxed": 0.67}, "barrier_eV": {"r²SCAN": 0.84, "HSE06": 0.91, "DD-PBE0": 0.96, "HISS": 1.08, "HSE06, relaxed": 0.92}, "barrier's_range_across_methods": {"eV": 0.24, "percent_of_their_mean": 26}, "zero-point_change_eV": -0.18, "rates": {"100 °C": {"prefactor_THz": 15000.0, "log10_of_the_rate_per_second": {"r²SCAN": 4.8, "HSE06": 3.8, "DD-PBE0": 3.3, "HISS": 1.6, "HSE06, relaxed": 3.8}, "range_in_decades": 3.3, "H's_rate_over_D's": 3.6}, "250 °C": {"prefactor_THz": 4200.0, "log10_of_the_rate_per_second": {"r²SCAN": 7.5, "HSE06": 6.8, "DD-PBE0": 6.4, "HISS": 5.2, "HSE06, relaxed": 6.8}, "range_in_decades": 2.3, "H's_rate_over_D's": 2.6}, "400 °C": {"prefactor_THz": 2100.0, "log10_of_the_rate_per_second": {"r²SCAN": 9.0, "HSE06": 8.5, "DD-PBE0": 8.2, "HISS": 7.2, "HSE06, relaxed": 8.5}, "range_in_decades": 1.8, "H's_rate_over_D's": 2.2}}, "notes": ["Its prefactor is unusually large, as the modes are much softer at the saddle. The harmonic rate may be too high, or another of its saddles may limit it."]}, {"hop": "the proton moves to another O", "saddles_on_the_way": 2, "H_moves_Å": [2.66], "film's_change": {"furthest_move": "Zn by 1.27 Å", "move_over_0.5_Å": "4 Zn", "bonds_broken": "5 Zn–O", "bonds_made": "6 Zn–O"}, "saddle": {"its_unstable_mode_moves_most": "H", "hydrogen": [{"nearest_O_Å": 1.196, "next_O_Å": 1.3, "between_those_O_Å": 2.42, "nearest_O's_metals": "Zn at 2.05 Å (4 O), In at 2.15 Å (5 O), In at 2.27 Å (6 O)", "Bader_charge_e": 0.6}], "atoms_within_3.5_Å_of_the_moving_H_xyz": "H 0.00 0.00 0.00; O 0.58 -0.80 0.67; O -0.68 1.09 -0.16; In 0.15 0.97 2.03; Zn -1.15 -1.69 1.32; O 1.38 0.11 -2.04; Zn 1.54 1.74 -0.99; Zn 0.02 -1.39 -2.15; O -1.35 -2.35 -0.54; O -1.69 0.01 2.27; Zn -2.60 0.84 0.77; O 1.77 2.14 0.99; Zn -0.94 2.56 -1.43; In 1.88 -2.45 0.23; O -1.73 -0.66 -2.80; Ga -2.73 -1.54 -1.47", "imaginary_wavenumber_cm⁻¹": 1139}, "end": {"hydrogen_is": "a hydroxyl", "hydrogen": [{"nearest_O_Å": 0.98, "next_O_Å": 2.05, "between_those_O_Å": 2.75, "nearest_O's_metals": "Zn at 2.12 Å (4 O), In at 2.16 Å (5 O), In at 2.34 Å (6 O)", "Bader_charge_e": 0.59}]}, "end_over_the_start_eV": {"r²SCAN": 0.41, "HSE06": 0.46, "DD-PBE0": 0.48, "HISS": 0.55, "HSE06, relaxed": 0.46}, "barrier_eV": {"r²SCAN": 0.87, "HSE06": 0.95, "DD-PBE0": 0.98, "HISS": 1.07, "HSE06, relaxed": 0.95}, "barrier's_range_across_methods": {"eV": 0.2, "percent_of_their_mean": 21}, "zero-point_change_eV": -0.15, "rates": {"100 °C": {"prefactor_THz": 7400.0, "log10_of_the_rate_per_second": {"r²SCAN": 4.1, "HSE06": 3.1, "DD-PBE0": 2.6, "HISS": 1.4, "HSE06, relaxed": 3.1}, "range_in_decades": 2.7, "H's_rate_over_D's": 6.0}, "250 °C": {"prefactor_THz": 1500.0, "log10_of_the_rate_per_second": {"r²SCAN": 6.8, "HSE06": 6.0, "DD-PBE0": 5.7, "HISS": 4.9, "HSE06, relaxed": 6.1}, "range_in_decades": 1.9, "H's_rate_over_D's": 3.3}, "400 °C": {"prefactor_THz": 750.0, "log10_of_the_rate_per_second": {"r²SCAN": 8.4, "HSE06": 7.8, "DD-PBE0": 7.5, "HISS": 6.9, "HSE06, relaxed": 7.8}, "range_in_decades": 1.5, "H's_rate_over_D's": 2.5}}}]}, {"charge": "−1", "start": {"hydrogen_is": "H on metal", "hydrogen": [{"nearest_O_Å": 2.468, "its_metals": "In at 1.82 Å (5 O), Zn at 1.90 Å (4 O)", "Bader_charge_e": -0.45}]}, "search": "22 relaxations at neighbouring places, 16 NEBs and 20 saddles", "ionising": "It can give electrons to the conduction band, as it becomes a hydroxyl. In r²SCAN the lowest such way found has its top 1.11 eV over the start. That is only an upper bound, and has no rate, since the band lies well over its true edge at this k-point.", "hops": [{"hop": "H moves among the metals", "saddles_on_the_way": 2, "H_moves_Å": [3.65], "film's_change": {"furthest_move": "Zn by 0.53 Å", "move_over_0.5_Å": "2 Zn", "bonds_broken": "1 Zn–O"}, "saddle": {"its_unstable_mode_moves_most": "H", "hydrogen": [{"nearest_O_Å": 2.411, "its_metals": "Zn at 1.65 Å (4 O), In at 1.88 Å (5 O)", "Bader_charge_e": -0.45}], "atoms_within_3.5_Å_of_the_moving_H_xyz": "H 0.00 0.00 0.00; Zn -0.40 1.60 0.01; In -0.24 -0.82 -1.68; Zn -2.17 -0.66 0.76; O 0.36 1.52 1.83; O -0.72 -1.18 1.98; O 0.75 -2.28 -0.48; O -0.86 1.24 -2.03; Zn 0.97 -0.23 2.37; O -2.50 1.24 0.23; O 1.75 -0.46 -2.26; O -2.39 -1.46 -1.10; Zn 0.00 -2.83 1.22; Zn 2.75 -1.55 -0.85; O 0.07 3.43 -0.18", "imaginary_wavenumber_cm⁻¹": 82}, "end": {"hydrogen_is": "H on metal", "hydrogen": [{"nearest_O_Å": 2.356, "its_metals": "Zn at 1.74 Å (4 O), Zn at 1.79 Å (4 O), In at 1.90 Å (5 O)", "Bader_charge_e": -0.45}]}, "end_over_the_start_eV": {"r²SCAN": 0.59, "HSE06": 0.61, "DD-PBE0": 0.6, "HISS": 0.53, "HSE06, relaxed": 0.6}, "barrier_eV": {"r²SCAN": 0.74, "HSE06": 0.73, "DD-PBE0": 0.69, "HISS": 0.54, "HSE06, relaxed": 0.74}, "barrier's_range_across_methods": {"eV": 0.2, "percent_of_their_mean": 30}, "zero-point_change_eV": 0.11, "rates": {"100 °C": {"prefactor_THz": 0.016, "log10_of_the_rate_per_second": {"r²SCAN": 0.2, "HSE06": 0.3, "DD-PBE0": 0.9, "HISS": 2.9, "HSE06, relaxed": 0.3}, "range_in_decades": 2.7, "H's_rate_over_D's": 0.9}, "250 °C": {"prefactor_THz": 0.03, "log10_of_the_rate_per_second": {"r²SCAN": 3.3, "HSE06": 3.4, "DD-PBE0": 3.8, "HISS": 5.3, "HSE06, relaxed": 3.4}, "range_in_decades": 2.0, "H's_rate_over_D's": 1.0}, "400 °C": {"prefactor_THz": 0.039, "log10_of_the_rate_per_second": {"r²SCAN": 5.0, "HSE06": 5.1, "DD-PBE0": 5.4, "HISS": 6.5, "HSE06, relaxed": 5.1}, "range_in_decades": 1.5, "H's_rate_over_D's": 1.0}}, "notes": ["In HISS there is little or no barrier back, so the end wouldn't last."]}, {"hop": "H moves among the metals", "saddles_on_the_way": 2, "H_moves_Å": [2.44], "film's_change": {"furthest_move": "O by 1.01 Å", "move_over_0.5_Å": "1 O"}, "saddle": {"its_unstable_mode_moves_most": "H", "hydrogen": [{"nearest_O_Å": 2.28, "its_metals": "Zn at 1.68 Å (4 O), Zn at 2.00 Å (4 O)", "Bader_charge_e": -0.45}], "atoms_within_3.5_Å_of_the_moving_H_xyz": "H 0.00 0.00 0.00; Zn -0.80 -0.39 1.42; Zn -1.31 1.11 -1.02; O -0.29 -0.36 -2.23; Zn 0.80 -1.78 -1.20; O -1.67 1.46 0.97; Zn 2.19 -0.33 1.33; O 0.79 0.40 2.50; O 1.68 -2.00 0.52; O -1.15 -2.61 -0.94; Ga 1.20 0.49 -2.80; O 2.97 1.02 0.07; O -2.56 -1.37 1.28; O 2.45 -0.70 -2.18; In 1.96 2.81 -0.31", "imaginary_wavenumber_cm⁻¹": 101}, "end": {"hydrogen_is": "H on metal", "hydrogen": [{"nearest_O_Å": 2.33, "its_metals": "Zn at 1.61 Å (4 O), Zn at 1.86 Å (5 O), Zn at 2.10 Å (4 O)", "Bader_charge_e": -0.44}]}, "end_over_the_start_eV": {"r²SCAN": 0.77, "HSE06": 0.81, "DD-PBE0": 0.82, "HISS": 0.83}, "barrier_eV": {"r²SCAN": 0.97, "HSE06": 1.01, "DD-PBE0": 1.03, "HISS": 1.09, "HSE06, relaxed": 1.02}, "barrier's_range_across_methods": {"eV": 0.12, "percent_of_their_mean": 12}, "zero-point_change_eV": -0.04, "rates": {"100 °C": {"prefactor_THz": 55.0, "log10_of_the_rate_per_second": {"r²SCAN": 0.7, "HSE06": 0.1, "DD-PBE0": -0.1, "HISS": -1.0, "HSE06, relaxed": 0.0}, "range_in_decades": 1.6, "H's_rate_over_D's": 1.1}, "250 °C": {"prefactor_THz": 48.0, "log10_of_the_rate_per_second": {"r²SCAN": 4.4, "HSE06": 4.0, "DD-PBE0": 3.8, "HISS": 3.2, "HSE06, relaxed": 3.9}, "range_in_decades": 1.2, "H's_rate_over_D's": 1.1}, "400 °C": {"prefactor_THz": 45.0, "log10_of_the_rate_per_second": {"r²SCAN": 6.4, "HSE06": 6.1, "DD-PBE0": 6.0, "HISS": 5.5, "HSE06, relaxed": 6.0}, "range_in_decades": 0.9, "H's_rate_over_D's": 1.1}}, "notes": ["At the end, relaxing in HSE06 led to another structure, with a move of 0.8 Å, so that has no value."]}]}], "note_on_the_runs": "A run of rough relaxations has up to four, with the time of all and the steps of the longest.", "run_times": ["rough r²SCAN relaxations of a search, in our DFT code, 11 runs (155 atoms): 87 to 467 s each on 8 vCPUs (AMD EPYC).", "rough r²SCAN bands, with their saddles and descents, in our DFT code, 55 runs (155 atoms): 143 to 2,340 s each on 8 vCPUs (AMD EPYC).", "r²SCAN saddle search and single point, in our DFT code, 6 runs (155 atoms): 166 to 288 s each on 8 vCPUs (AMD EPYC).", "single points in HSE06, DD-PBE0, HISS, with the search for lower states, in our DFT code, 10 runs (155 atoms): 34 to 54 s each on one H200.", "HSE06 saddle search and single point, in our DFT code, 5 runs (155 atoms): 21 to 29 s each on one H200.", "r²SCAN relaxation and single point, in our DFT code, 5 runs (155 atoms): 133 to 244 s each on 8 vCPUs (AMD EPYC).", "HSE06 relaxation and single point, in our DFT code, 5 runs (155 atoms): 18 to 22 s each on one H200.", "the whole cell's rough r²SCAN force constants, by finite differences, in our DFT code, 7 runs (155 atoms): 134 to 147 s each on one H200."]}